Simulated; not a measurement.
{"formula": "Mg2WN3", "space_group": "C2/c", "property": "band gap", "method": {"name": "HSE06, without phonons or spin–orbit coupling, but for the values that name the coupling", "program": "dft", "known_error": "In our tests HSE06 closed several narrow gaps, of up to 0.3 eV, and an optical one of 0.75 eV. A zero can also be false where the real crystal has a lower symmetry."}, "notes": ["The calculation keeps the crystal's symmetry, so it could miss a gap that needs orbitals or charges to order, or atoms to pair."], "caution": "The crystal's structure or ground state is in some doubt; see the notes after the results.", "structure": {"cell": {"a": 9.53, "b": 6.15, "c": 5.433, "beta": 117.28}, "sites": [["Mg", "8f", 0.1653, 0.0807, 0.0778], ["W", "4e", 0, 0.4203, 0.25], ["N", "4e", 0, 0.1132, 0.25], ["N", "8f", 0.1604, 0.4244, 0.0726]], "relaxed_in": "r²SCAN", "starting_structure": "a calculated one, made by putting other elements into a structure from the Materials Project or the Crystallography Open Database and relaxing it with the learned potential PET-OMat"}, "values": {"band_gap_eV": 0.0, "band_gap_with_spin_orbit_eV": 0.0}, "ground_state": {"method": "r²SCAN", "program": "dft", "energy_above_hull_meV_per_atom": 137, "band_gap_eV": 0.0, "band_gap_with_spin_orbit_eV": 0.0, "magnetic_order": "none"}, "notes_on_the_results": {"notes": ["The valence and conduction bands overlap, by at least 0.28 eV.", "When HSE06 is made self-consistent with spin–orbit coupling, any gap is still under 0.05 eV.", "The remaining notes are on the crystal's structure and ground state.", "The ground state's bands, in r²SCAN, touch or overlap only slightly, and that functional can close a real gap."]}, "run_times": {"this_property": ["HSE06 single point with band energies (12 atoms, 105 k-points, bands at 10 k-points): 33 s on 16 vCPUs (AMD EPYC).", "HSE06 single point (12 atoms, 105 k-points): 45 s on 16 vCPUs (AMD EPYC).", "HSE06+SOC single point with band energies (12 atoms, 105 k-points, bands at 3 k-points): 3.2 min on 16 vCPUs (AMD EPYC).", "Together these used 73 vCPU-minutes."]}}